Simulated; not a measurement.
{"formula": "AgSn2As3", "space_group": "Cc", "property": "Seebeck coefficient against doping and temperature", "of": {"carriers": "holes"}, "method": {"name": "Boltzmann equation at a constant relaxation time, on HSE06's bands with spin–orbit coupling, as our own script fitted them to its levels and r²SCAN's", "program": "The DFT code and BoltzTraP2 26.3.1", "known_error": "In our tests on five undoped semimetals at 300 K, it had the wrong sign in two, and missed the measured coefficients by 8 to 79 μV/K, while it gave another, Fe₂VAl, a false gap of about 1 eV. In our tests on 16 doped crystals with gaps under 1 eV in r²SCAN, it missed 66 measured coefficients by 20 μV/K in the median, and nine in ten by under 70."}, "notes": ["BoltzTraP2 interpolated the bands from 600 k-points that symmetry leaves distinct, and misses further points near the edges by about 6 meV.", "The undoped values hang on the gap, and the coefficient above all on the assumption that electrons and holes have the same relaxation time.", "Each mass is that of one parabolic band with as many holes and the same conductivity or Seebeck coefficient. Those are of the holes alone, and count the undoped crystal's own among them.", "The values without an axis are for grains of all orientations side by side. In so low a symmetry the axes are the conductivity's principal ones, which are found anew at each doping and temperature.", "While one sign of carrier conducts, the coefficient depends on how the relaxation time changes with energy, and not on its length. The second set of values has scattering in proportion to the density of states, which in doped crystals missed measurements by more, nearly always falling short, and sometimes had the wrong sign.", "Doping only moves the Fermi level in the static crystal's bands, which is crude at 10²¹ per cm³. Phonon drag and polarons are left out, and whether the crystal can be so doped or so heated isn't calculated."], "caution": "Some of these results are doubtful; see the notes after them.", "structure": {"cell": {"a": 7.339, "b": 12.838, "c": 7.367, "beta": 108.92}, "sites": [["Ag", "4a", 0, 0.0843, 0], ["Sn", "4a", 0.0038, 0.2504, 0.5107], ["Sn", "4a", 0.0266, 0.4182, 0.0127], ["As", "4a", 0.3725, 0.0805, 0.1322], ["As", "4a", 0.3875, 0.2508, 0.6284], ["As", "4a", 0.3979, 0.4194, 0.1369]], "relaxed_in": "r²SCAN+rVV10", "starting_structure": "a calculated one from the Alexandria database"}, "values": {"net_doping_per_cm3": [1e+18, 1e+19, 1e+20, 1e+21], "seebeck_coefficient_microvolt_per_K": {"300 K": [77, 167, 60, 24], "600 K": [-18, 97, 123, 48], "900 K": [-51, -1, 150, 72]}, "seebeck_coefficient_with_scattering_by_density_of_states_microvolt_per_K": {"300 K": [-123, 53, 3, -4], "600 K": [-98, -96, 11, -2], "900 K": [-68, -75, -35, 1]}, "seebeck_coefficient_by_axis_microvolt_per_K": {"best conducting": {"300 K": [91, 170, 62, 19], "600 K": [23, 127, 123, 40], "900 K": [1, 50, 155, 60]}, "second": {"300 K": [81, 165, 49, 32], "600 K": [-44, 73, 107, 64], "900 K": [-144, -104, 132, 91]}, "third": {"300 K": [5, 156, 67, 33], "600 K": [-111, 6, 145, 63], "900 K": [-77, -34, 154, 91]}}, "conductivity_over_relaxation_time_1e18_per_ohm_m_s": {"300 K": [0.59, 1.8, 10, 49], "600 K": [2.1, 2.2, 8.9, 47], "900 K": [4.3, 4.2, 8.2, 44]}, "conductivity_over_relaxation_time_by_axis_1e18_per_ohm_m_s": {"best conducting": {"300 K": [1.1, 3.6, 21, 92], "600 K": [3.6, 4.2, 18, 87], "900 K": [7.0, 7.1, 16, 81]}, "second": {"300 K": [0.36, 1.1, 6.0, 30], "600 K": [1.4, 1.4, 5.1, 29], "900 K": [3.0, 2.7, 4.6, 27]}, "third": {"300 K": [0.26, 0.64, 3.4, 24], "600 K": [1.2, 1.1, 3.4, 24], "900 K": [2.8, 2.7, 3.7, 23]}}, "undoped_seebeck_coefficient_microvolt_per_K": {"300 K": -4, "600 K": -33, "900 K": -56}, "undoped_seebeck_coefficient_with_scattering_by_density_of_states_microvolt_per_K": {"300 K": -150, "600 K": -96, "900 K": -67}, "undoped_seebeck_coefficient_by_axis_microvolt_per_K": {"best conducting": {"300 K": 12, "600 K": 8, "900 K": -5}, "second": {"300 K": -3, "600 K": -58, "900 K": -147}, "third": {"300 K": -67, "600 K": -122, "900 K": -82}}, "undoped_conductivity_over_relaxation_time_1e18_per_ohm_m_s": {"300 K": 0.58, "600 K": 2.1, "900 K": 4.3}, "undoped_conductivity_over_relaxation_time_by_axis_1e18_per_ohm_m_s": {"best conducting": {"300 K": 1.1, "600 K": 3.6, "900 K": 7.0}, "second": {"300 K": 0.35, "600 K": 1.4, "900 K": 3.1}, "third": {"300 K": 0.28, "600 K": 1.3, "900 K": 2.9}}, "undoped_carriers_of_each_sign_per_cm3": {"300 K": 1.2e+18, "600 K": 5.4e+18, "900 K": 1.5e+19}, "fermi_level_below_the_valence_band_top_eV": {"300 K": [-0.02, 0.03, 0.15, 0.43], "600 K": [-0.06, -0.02, 0.12, 0.42], "900 K": [-0.09, -0.06, 0.08, 0.4]}, "conductivity_mass_in_electron_masses": {"300 K": [0.15, 0.16, 0.28, 0.58], "600 K": [0.23, 0.23, 0.32, 0.61], "900 K": [0.31, 0.32, 0.37, 0.64]}, "seebeck_mass_in_electron_masses": {"300 K": [0.36, 0.37, 0.44, 0.81], "600 K": [0.43, 0.44, 0.52, 0.82], "900 K": [0.53, 0.53, 0.59, 0.83]}, "highest_power_factor_over_relaxation_time_1e10_W_per_m_K2_s": {"300 K": 5.4, "600 K": 15, "900 K": 27}, "doping_at_that_power_factor_per_cm3": {"300 K": 2e+19, "600 K": 3e+20, "900 K": 4e+20}, "seebeck_coefficient_at_that_power_factor_microvolt_per_K": {"300 K": 137, "600 K": 84, "900 K": 109}, "with_a_coefficient_of_at_least_100_microvolt_per_K": {"highest_power_factor_over_relaxation_time_1e10_W_per_m_K2_s": {"600 K": 14}, "doping_at_that_power_factor_per_cm3": {"600 K": 2e+20}, "seebeck_coefficient_at_that_power_factor_microvolt_per_K": {"600 K": 100}}, "gap_of_these_bands_eV": 0.04}, "ground_state": {"method": "r²SCAN+rVV10", "program": "dft", "energy_above_hull_meV_per_atom": 39, "magnetic_order": "none"}, "notes_on_the_results": {"notes": ["The bands are r²SCAN's, corrected by a fit to HSE06's own levels at 62 k-points. Near the edges the fit misses a point that is left out of it by about 24 meV, on average.", "The bands have a gap of 0.04 eV, against an overlap of 0.07 eV in r²SCAN with spin–orbit coupling. A narrow gap or an overlap can change much with the method, and these results with it. HSE06 was made self-consistent on a thin k-mesh, which can widen a narrow gap by about 0.05 eV.", "Within 0.3 eV of their top, the valence bands have maxima at a point near k = (0.02, 0.15, 0) (one valley, with one spin) and at a point near k = (0.08, 0.02, 0) (one valley, with one spin, 0.02 eV lower). Here k is in the reciprocal axes of the conventional cell. Valleys with a barrier of under 15 meV between them count as one. Where the coupling parts the spins, a valley that is named for a point may lie beside it.", "If the real crystal has a gap, even HSE06 may leave it too narrow or closed, since the structure was relaxed without one, which can move the bonds that set it.", "The undoped crystal's own electrons and holes change the coefficient by 10 μV/K or more up to 10¹⁹ per cm³ at 300 K, up to 10¹⁹ at 600 K and up to 10²⁰ at 900 K, and the second set's often at heavier doping and lower temperature too. Those values, of which some even have their sign reversed, hang on the gap, and on giving electrons and holes the same relaxation time.", "The highest power factor is sought among the dopings of 10¹⁷ to 10²¹ per cm³ that give the coefficient the carriers' own sign, and leave the Fermi level within 0.5 eV of the gap. At 600 K its coefficient is under 100 μV/K in size, so the carriers' own conduction of heat would leave a poor thermoelectric.", "The remaining notes are on the crystal's structure and ground state.", "The ground state's bands, in r²SCAN+rVV10, touch or overlap only slightly, and that functional can close a real gap."]}, "run_times": {"this_property": ["r²SCAN single point (12 atoms, 3×3×3 k-mesh): 12 s on 4 vCPUs (AMD EPYC).", "r²SCAN single point (12 atoms, 288 k-points): 59 s on 16 vCPUs (Intel Xeon).", "r²SCAN single point with band energies, 2 runs (12 atoms, 135 k-points): 19 s (bands at 46 k-points) and 65 s (bands at 211 k-points) on 16 vCPUs.", "r²SCAN+SOC single point with band energies, 14 runs (12 atoms, 192 k-points): from 3.7 min (bands at 8 k-points) to 9.7 min (bands at 67 k-points) on 16 vCPUs, summing to 94 min.", "Gaussian-process model of a hybrid's correction to the bands, 5 runs: 3 to 5 s each on 4 vCPUs (Intel Xeon), summing to 21 s.", "HSE06+SOC single point with band energies, 8 runs (12 atoms, 18 k-points, light settings): from 8.6 min (bands at 6 k-points) to 20 min (bands at 9 k-points) on 32 vCPUs, summing to 91 min.", "BoltzTraP2, band interpolation and Boltzmann transport (12 atoms, 12 bands, 600 irreducible k-points): 22 s on 4 vCPUs (Intel Xeon).", "BoltzTraP2, band interpolation and search for valleys (12 atoms, 12 bands, 600 irreducible k-points): 18 s on 4 vCPUs (Intel Xeon).", "Together these used 74 vCPU-hours."]}}